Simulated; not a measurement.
{"formula": "FeRu", "space_group": "P4/mmm", "property": "relaxed structure and formation energy", "method": {"name": "r²SCAN", "program": "dft", "known_error": "On magnetic metals in our tests, it missed measured formation enthalpies by 0.08 eV per atom and volumes by 2% on average. Its competing phases and elements may have used any of our builds. Put on one zero, their energies agreed within 0.13 meV per atom in nine of ten, but about one magnetic run in fifty ended in another state."}, "notes": ["A learned potential took the relaxation's first steps, and DFT finished it. No distortion of lower symmetry was looked for, except any that an order of spins or orbitals brings, so the crystal may be unstable against one.", "The hull is built from a list of measured and predicted phases of these elements, in the same method. Most of those were relaxed by a learned potential and then loosely by DFT, which in a few left the potential's cell as it was.", "In our tests the cohesive energies of 22 transition metals missed by 0.4 eV per atom on average, and a compound carries its elements' errors in proportion.", "The states at the Fermi level are averaged over about 0.1 eV.", "The formation energy is relative to ferromagnetic bcc Fe and hcp Ru.", "r²SCAN puts the magnetic metals Cr, Fe and Co too low in energy beside many of their compounds, so one that has been made can seem unstable, most of all where that element is among its competing phases. In our tests, the formation energies of CoSb, Co₂P, Zr₂Co, HfCo₂, FeGe, FeSi and Cr₃Si lay about 0.1 to 0.2 eV per atom above measured ones, but those of Pt's alloys with Cr or Fe (CrPt₃, FePt, FePt₃ and Fe₃Pt) lay about as far below.", "The calculation leaves out spin–orbit coupling, which is strong on Ru, and can change or remove the moments, and with them the order and any gap.", "r²SCAN can give a metal moments that are too large, or that the real one lacks, and can choose the wrong order."], "caution": "Some of these results are doubtful; see the notes after them.", "values": {"formation_energy_eV_per_atom": 0.048, "energy_above_hull_meV_per_atom": 48, "cohesive_energy_eV_per_atom": 5.43, "band_gap_eV": 0.0, "states_at_fermi_level_per_eV_per_atom": 0.72, "unenhanced_sommerfeld_coefficient_mJ_per_K2_per_mol_of_atoms": 1.69, "density_g_per_cm3": 9.99, "volume_Å3_per_atom": 13.04, "magnetic_order": "antiferromagnetic", "kind_of_order_is_decided_in_this_method": true, "net_moment_μB_per_formula_unit": 0.0, "dimensions_of_bonding": 3, "is_polar": false, "nearest_neighbours_Å": {"Fe–Ru": 2.57}, "neighbours": {"Fe": "8 Ru at 2.57 Å and 6 Fe (2 at 2.92 and 4 at 2.99 Å)", "Ru": "8 Fe at 2.57 Å and 6 Ru (2 at 2.92 and 4 at 2.99 Å)"}, "lowest_mixture_of_other_formulas": [{"formula": "Fe", "share_of_atoms": 0.5}, {"formula": "Ru", "share_of_atoms": 0.5}], "energy_above_that_mixture_meV_per_atom": 48}, "structure": {"cell": {"a": 2.99, "c": 2.918}, "sites": [["Fe", "1a", 0, 0, 0], ["Ru", "1d", 0.5, 0.5, 0.5]], "relaxed_in": "r²SCAN", "before_relaxation": {"source": "a calculated one from the Open Quantum Materials Database", "space_group": "Pmma", "cell": {"a": 4.104, "b": 2.627, "c": 4.46}, "sites": [["Fe", "2e", 0.25, 0, 0.1585], ["Ru", "2f", 0.25, 0.5, 0.6784]]}}, "notes_on_the_results": {"notes": ["The crystal's relaxation moved far from the starting structure.", "The crystal's structure is within 0.1 Å of space group Pm-3m.", "The crystal's relaxation began in space group Pmma with 4 atoms in the primitive cell, and ended within 0.03 Å of the higher symmetry of space group P4/mmm.", "Another structure of this formula, one from the Materials Project in space group P-6m2, lies 91 meV per atom above the crystal.", "A non-collinear magnetic order, of which none was calculated, is likely to be lower."]}, "run_times": {"relaxation_and_ground_state": ["The learned potential PET-OMat, first guess at the structure, which DFT may not use (4 atoms): 9 s on 4 vCPUs (AMD EPYC).", "r²SCAN single point, 4 runs (4 atoms, spin-polarised): from 12 s (200 k-points) to 23 s (924 k-points, light settings) on 4 vCPUs (AMD EPYC), summing to 71 s.", "r²SCAN relaxation, 8 runs (spin-polarised): from 10 s (4 atoms, 686 k-points, 6 steps) to 38 s (16 atoms, 432 k-points, 4 steps) on 16 vCPUs (AMD EPYC), summing to 3.0 min.", "r²SCAN single point, 19 runs: from 7 s (4 atoms, 800 k-points, light settings) to 29 s (8 atoms, 864 k-points, spin-polarised) on 4 vCPUs (AMD EPYC), summing to 4.2 min.", "r²SCAN single point, 2 runs (spin-polarised): 15 s (8 atoms, 768 k-points) and 17 s (16 atoms, 200 k-points, light settings) on 16 vCPUs (AMD EPYC).", "r²SCAN single point with band energies (8 atoms, 864 k-points, bands at 207 k-points, spin-polarised): 21 s on 16 vCPUs (AMD EPYC).", "Together these used 85 vCPU-minutes."]}}